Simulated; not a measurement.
{"step": "TiI2* + H* → TiI* + HI*", "face": "γ-TiAl(110)", "about": "Part of a network of reactions for the thermal atomic layer deposition of TiAl on itself. The slab was cut from the crystal at rev-vdW-DF2's lattice (a = 2.808, c = 4.064 Å), and is 8.4 Å thick, with its lowest 57% of atoms held and Al outermost. Its indices are those of the usual four-atom cell, whose a is √2 times that one. In rev-vdW-DF2 it had the lowest surface energy, by only 1 to 3%, of 8 endings of 5 low-index faces that aren't polar, each in its smallest cell, at chemical potentials midway between those of the film's equilibria with its two neighbouring solids. In rev-vdW-DF2's tests of this slab with Cl, CO and an adatom, a finer k-mesh than the energies' moved an energy of adsorption by up to 0.02 eV (1.3%), a wider cell (where the site was the same) by 0.02 eV (1.4%), and more held layers by 0.09 eV (6.0%), where the percentages are of those energies' mean size. The film is taken to be this form of the crystal, though it may grow in another, or be amorphous. The clean slab has no moment in rev-vdW-DF2, but r²SCAN+rVV10 has a magnetic state that is 5 meV an atom lower, which isn't used.", "method": "Plane-wave PAW DFT in our DFT code. rev-vdW-DF2 made the structures and vibrations, from starts that learned potentials proposed, and r²SCAN+rVV10, optB88-vdW and RPBE are single points on those structures. optB88-vdW is close kin to rev-vdW-DF2, so their agreement shows little, and RPBE has no dispersion, so it binds large fragments too weakly. A star marks what is adsorbed. Each fragment is alone in its cell on a clean face, where a film that grows is crowded and rough. Energies are electronic, with no zero-point energy unless they say so. The slab is Al48Ti36, with its lowest 48 atoms held, in a cell of 1.37 nm² by 25 Å, with a dipole correction. Its k-mesh is 2×2 shifted for structures and 3×3 for energies, which are extrapolated from a Gaussian smearing of 0.2 eV. Each energy had a search for lower electronic states. rev-vdW-DF2's also tested for a magnet, and the other methods have spin only where it found one. Wavenumbers are with the slab held still, so by the reduced mass the stretch of a bond to one of its atoms is too low, by up to about half where that atom is much the lighter. Reactants and products are each at their lowest found, and apart, from runs that aren't among those timed here. Atoms count as bonded within 1.22 times the sum of their covalent radii plus 0.1 Å, and hollows of different stacking aren't told apart.", "search": "The learned potential PET-MAD began 36 scans and 80 guesses with the bonds half made, and refined the lowest. DFT tried 1 of the lowest paths, and a lower one may exist. Moves between sites and conformers are taken to be faster than the step. One calculator jumped between all these structures, which is the likely cause of any warning on its trajectory's energy.", "known_errors": ["Against 15 barriers of small molecules on Ru, Rh, Ir and NiAl, derived from measurements (three are those of functionals that match molecular beams, one of them RPBE), the mean absolute error was 0.41 eV (46% of the mean size) in rev-vdW-DF2, 0.50 (55%) in r²SCAN+rVV10, 0.35 (39%) in optB88-vdW and 0.16 (18%) in RPBE. On average rev-vdW-DF2 put the 7 from the gas 0.56 eV (77%) too low, the 5 splittings on the surface 0.29 eV (31%) too low and the 3 recombinations 0.28 eV (22%) too high. In rev-vdW-DF2, 29 differences between them of over 0.2 eV (0.87 on average) were 58% off, and 86% had the right sign. So rev-vdW-DF2 missed our pass mark (0.2 eV and 25%, with differences under 50% off and 85% right in sign). RPBE met it. Trends between faces are barely tested. No measured case had a halogen, a precursor or a large ligand, or was on Mo or a silicide.", "In all 26 whole reactions that were checked against tabulated enthalpies (of metal halides, carbonyls and RuO₄), all four methods put the way from the gaseous precursor to the film too far uphill, by a mean 1.6 to 1.9 eV a molecule (47% to 57% of the mean size). Their spread doesn't show this error, and how it's shared among the steps is unknown.", "A random 162 steps were searched again on PET-MAD alone, about three times as hard and from another seed. In rev-vdW-DF2 its top was over 0.1 eV lower (about 14% of a typical barrier) in 24, and that much higher in 11. Only 10 of the lower ones were converged saddles that lead to the products, and those were at most 0.5 eV lower.", "As a test of the program alone, VASP made r²SCAN+rVV10 single points on the same structures for 1099 steps of smaller fragments without spin. Its barriers differed from our DFT code's by a mean 0.004 eV (0.6% of their mean size), and by at most 0.03."], "outcome": "On the lowest proposed path DFT couldn't converge this step's saddle, so the barrier is only an estimate, which may be too high or too low. The top is no stationary point: DFT relaxed it with its reacting coordinates held where PET-MAD's path was highest, and with springs on any other bond within the adsorbate that was about to part. Its distances from the slab were held too, as a first relaxation slid away from that point or was otherwise unsound. ", "reaction_energy_eV": {"rev-vdW-DF2": 2.36, "r²SCAN+rVV10": 2.61, "optB88-vdW": 2.37, "RPBE": 2.15, "range": "0.46 eV, 19% of their mean size (0.25 eV without RPBE)", "signs": "agree"}, "in_rev-vdW-DF2": {"apart": {"TiI2*": "Ti to 4 Al and 1 Ti; I to 1 Al (×2)", "H*": "H to 1 Al and 2 Ti", "TiI*": "Ti to 4 Al and 1 Ti; I to 1 Al", "HI*": "no bond to the slab"}, "at_the_top": {"bonds_to_the_slab_Å": {"Ti1–Ti(s)": [2.52], "Ti1–Al(s)": [2.74, 2.77, 2.8, 2.81], "I2–Al(s)": [2.95]}, "own_bonds_Å": {"Ti1–I2": 2.71, "I3–H4": 1.66}, "bader_charge_e": -0.08, "bader_charges_e": {"Ti1": 0.74, "I2": -0.61, "I3": -0.11, "H4": -0.1}, "work_function_eV": {"clean": 4.29, "with_it": 4.47}, "d_band_centre_of_the_bonded_atoms_when_clean_eV": 1.13, "moment_of_the_cell_μB": 0.72, "largest_move_of_a_slab_atom_Å": 0.15, "wavenumbers_cm-1": "255i 118i 20 21 37 39 51 80 135 186 253 1647", "structure_Å": "Ti1 0.00 0.00 1.14; I2 -1.56 1.25 2.97; I3 0.36 -4.63 3.02; H4 -0.08 -4.43 1.43; Ti(s) -0.14 0.02 -1.37; Al(s) -2.14 -1.42 0.01; Al(s) 2.13 -1.38 0.04; Al(s) -2.16 1.43 0.09; Al(s) 2.09 1.37 0.02"}}, "doubts": ["Some of these results are doubtful; see the notes after them."], "notes_on_the_results": {"doubts": ["TiI2* has a moment, but r²SCAN+rVV10 would make the whole slab a magnet. So that method ran without spin, and its energy includes rev-vdW-DF2's change with spin, of -0.02 eV.", "TiI2* has a moment in RPBE that differs from rev-vdW-DF2's by over 2 μB, so that energy may include the slab's own magnetism.", "TiI* has a moment, but r²SCAN+rVV10 would make the whole slab a magnet. So that method ran without spin, and its energy includes rev-vdW-DF2's change with spin, of -0.04 eV.", "The top has a moment, but r²SCAN+rVV10 would make the whole slab a magnet. So that method ran without spin, and its energy includes rev-vdW-DF2's change with spin, of -0.04 eV."]}, "run_times": ["a search for a fragment's poses with the learned potential PET-MAD (87 atoms): 486 s on 16 vCPUs (AMD EPYC).", "a search for a step's saddles with the learned potential PET-MAD (88 atoms): 1,014 s on 16 vCPUs (AMD EPYC).", "rev-vdW-DF2 search for a saddle and its ends in our DFT code, with the learned potential PET-MAD choosing the steps (88 atoms): 3,601 s on 16 vCPUs (Intel Xeon).", "rev-vdW-DF2 relaxation of a slab in our DFT code (84 atoms): 24 s on 16 vCPUs (AMD EPYC).", "rev-vdW-DF2 single point on a slab in our DFT code, with a search for lower electronic states, 4 runs (84 to 88 atoms): 22 to 260 s each on 16 vCPUs (AMD EPYC).", "r²SCAN+rVV10 single point on a slab in our DFT code, with a search for lower electronic states, 2 runs (84 to 88 atoms): 85 to 139 s each on 16 vCPUs (AMD EPYC).", "optB88-vdW single point on a slab in our DFT code, with a search for lower electronic states, 2 runs (84 to 88 atoms): 35 to 393 s each on 16 vCPUs (AMD EPYC, Intel Xeon).", "RPBE single point on a slab in our DFT code, with a search for lower electronic states, 2 runs (84 to 88 atoms): 26 to 356 s each on 16 vCPUs (AMD EPYC).", "rev-vdW-DF2 relaxation of a held top in our DFT code, with the learned potential PET-MAD choosing the steps (88 atoms): 97 s on 16 vCPUs (AMD EPYC).", "rev-vdW-DF2 force constants of an adsorbate by finite differences in our DFT code (88 atoms): 776 s on 16 vCPUs (Intel Xeon)."]}